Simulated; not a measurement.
{"series": "Ions by the loss of SiMe3 from M(SiMe3)Cl, in the gas", "what_changes": "the central atom, M", "about": "These values are gathered from the members' own records, and the series may have further members that aren't given here. A pair of members is compared in the methods that have both. The methods disagree on it if two put it in opposite orders, each by more than any stated margin, and it's otherwise too close to tell if one is within that margin. Signs are counted likewise. A percentage is null where the mean size is within the margin. Agreement between methods doesn't show that they're right.", "quantities": [{"quantity": "the threshold at 0 K of dissociative attachment, with the electron on what is lost, in eV", "methods_and_checks": ["A threshold is the least energy that an electron has to bring for the parts at rest, with no barrier or resonance calculated, and a negative one means that the step gives out energy. Single points in PySCF, in a triple-zeta basis with diffuse functions (quadruple zeta for CCSD(T)), on ωB97X-D3(BJ) structures, with a shared spin–orbit shift and, unless the value is vertical, zero-point energy. A member may never have been made. Each ion has the lowest form that any start reached. Other isomers weren't searched for, and may lie lower. Thresholds of attachment aren't checked against measurements."], "members": [{"member": "e⁻ + Mg(SiMe3)Cl → MgCl + SiMe3⁻", "ωB97M-V": 1.61, "PBE0-D3(BJ)": 1.6, "r²SCAN-D4": 1.5, "B2GP-PLYP-D3(BJ)": 1.6, "CCSD(T)": 1.57}, {"member": "e⁻ + Al(SiMe3)Cl → AlCl + SiMe3⁻", "ωB97M-V": 0.03, "PBE0-D3(BJ)": 0.5, "r²SCAN-D4": 0.55, "B2GP-PLYP-D3(BJ)": 0.33, "CCSD(T)": 0.14}, {"member": "e⁻ + Se(SiMe3)Cl → SeCl + SiMe3⁻", "ωB97M-V": 2.49, "PBE0-D3(BJ)": 2.59, "r²SCAN-D4": 2.54, "B2GP-PLYP-D3(BJ)": 2.61, "CCSD(T)": 2.47}, {"member": "e⁻ + Te(SiMe3)Cl → TeCl + SiMe3⁻", "ωB97M-V": 1.98, "PBE0-D3(BJ)": 2.12, "r²SCAN-D4": 2.03, "B2GP-PLYP-D3(BJ)": 2.12, "CCSD(T)": 1.93}], "agreement": {"margin": 0.05, "all methods": {"on_each_member's_sign": {"agree": 3, "disagree": 0, "too_close_to_tell": 1}, "on_each_pair's_order": {"agree": 6, "disagree": 0}}, "PBE0-D3(BJ) against ωB97M-V": {"on_each_member's_sign": {"agree": 3, "disagree": 0, "too_close_to_tell": 1}, "on_each_pair's_order": {"agree": 6, "disagree": 0}, "mean_difference": 0.175, "mean_absolute_difference_as_percent_of_the_mean_size": 11.8, "mean_absolute_difference_in_changes_between_members_as_percent_of_their_mean_size": 19.1}, "r²SCAN-D4 against ωB97M-V": {"on_each_member's_sign": {"agree": 3, "disagree": 0, "too_close_to_tell": 1}, "on_each_pair's_order": {"agree": 6, "disagree": 0}, "mean_difference": 0.127, "mean_absolute_difference_as_percent_of_the_mean_size": 11.9, "mean_absolute_difference_in_changes_between_members_as_percent_of_their_mean_size": 24.4}, "B2GP-PLYP-D3(BJ) against ωB97M-V": {"on_each_member's_sign": {"agree": 3, "disagree": 0, "too_close_to_tell": 1}, "on_each_pair's_order": {"agree": 6, "disagree": 0}, "mean_difference": 0.137, "mean_absolute_difference_as_percent_of_the_mean_size": 9.3, "mean_absolute_difference_in_changes_between_members_as_percent_of_their_mean_size": 12.3}, "CCSD(T) against ωB97M-V": {"on_each_member's_sign": {"agree": 3, "disagree": 0, "too_close_to_tell": 1}, "on_each_pair's_order": {"agree": 6, "disagree": 0}, "mean_difference": 0.0, "mean_absolute_difference_as_percent_of_the_mean_size": 3.6, "mean_absolute_difference_in_changes_between_members_as_percent_of_their_mean_size": 6.5}}}, {"quantity": "the threshold at 0 K of dissociative ionisation, in eV", "methods_and_checks": ["A threshold is the least energy that an electron has to bring for the parts at rest, with no barrier or resonance calculated, and a negative one means that the step gives out energy. Single points in PySCF, in a triple-zeta basis with diffuse functions (quadruple zeta for CCSD(T)), on ωB97X-D3(BJ) structures, with a shared spin–orbit shift and, unless the value is vertical, zero-point energy. A member may never have been made. Each ion has the lowest form that any start reached. Other isomers weren't searched for, and may lie lower. The check that follows covers only the members that are marked as within it. On 16 measured thresholds of dissociative ionisation (of halomethanes, three hydrides and three carbonyls), ωB97M-V is off by a mean of 0.25 eV (2.1%), which passes the limit of 3% that was set beforehand, as do its trends."], "members": [{"member": "e⁻ + Mg(SiMe3)Cl → MgCl⁺ + SiMe3 + 2 e⁻", "ωB97M-V": 10.16, "PBE0-D3(BJ)": 10.14, "r²SCAN-D4": 9.97, "B2GP-PLYP-D3(BJ)": 10.14, "CCSD(T)": 10.18}, {"member": "e⁻ + Al(SiMe3)Cl → AlCl⁺ + SiMe3 + 2 e⁻", "ωB97M-V": 10.24, "PBE0-D3(BJ)": 10.34, "r²SCAN-D4": 10.2, "B2GP-PLYP-D3(BJ)": 10.23, "CCSD(T)": 10.3}, {"member": "e⁻ + Se(SiMe3)Cl → SeCl⁺ + SiMe3 + 2 e⁻", "ωB97M-V": 12.75, "PBE0-D3(BJ)": 12.58, "r²SCAN-D4": 12.46, "B2GP-PLYP-D3(BJ)": 12.65, "CCSD(T)": 12.72}, {"member": "e⁻ + Te(SiMe3)Cl → TeCl⁺ + SiMe3 + 2 e⁻", "ωB97M-V": 11.79, "PBE0-D3(BJ)": 11.67, "r²SCAN-D4": 11.49, "B2GP-PLYP-D3(BJ)": 11.7, "CCSD(T)": 11.69}], "agreement": {"margin": 0.05, "all methods": {"on_each_member's_sign": {"agree": 4, "disagree": 0}, "on_each_pair's_order": {"agree": 6, "disagree": 0}}, "PBE0-D3(BJ) against ωB97M-V": {"on_each_member's_sign": {"agree": 4, "disagree": 0}, "on_each_pair's_order": {"agree": 6, "disagree": 0}, "mean_difference": -0.0525, "mean_absolute_difference_as_percent_of_the_mean_size": 0.9, "mean_absolute_difference_in_changes_between_members_as_percent_of_their_mean_size": 9.8}, "r²SCAN-D4 against ωB97M-V": {"on_each_member's_sign": {"agree": 4, "disagree": 0}, "on_each_pair's_order": {"agree": 6, "disagree": 0}, "mean_difference": -0.205, "mean_absolute_difference_as_percent_of_the_mean_size": 1.8, "mean_absolute_difference_in_changes_between_members_as_percent_of_their_mean_size": 9.4}, "B2GP-PLYP-D3(BJ) against ωB97M-V": {"on_each_member's_sign": {"agree": 4, "disagree": 0}, "on_each_pair's_order": {"agree": 6, "disagree": 0}, "mean_difference": -0.055, "mean_absolute_difference_as_percent_of_the_mean_size": 0.5, "mean_absolute_difference_in_changes_between_members_as_percent_of_their_mean_size": 3.6}, "CCSD(T) against ωB97M-V": {"on_each_member's_sign": {"agree": 4, "disagree": 0}, "on_each_pair's_order": {"agree": 6, "disagree": 0}, "mean_difference": -0.0125, "mean_absolute_difference_as_percent_of_the_mean_size": 0.5, "mean_absolute_difference_in_changes_between_members_as_percent_of_their_mean_size": 5.7}}}, {"quantity": "the threshold at 0 K of dissociative attachment, with the electron on what remains, in eV", "methods_and_checks": ["A threshold is the least energy that an electron has to bring for the parts at rest, with no barrier or resonance calculated, and a negative one means that the step gives out energy. Single points in PySCF, in a triple-zeta basis with diffuse functions (quadruple zeta for CCSD(T)), on ωB97X-D3(BJ) structures, with a shared spin–orbit shift and, unless the value is vertical, zero-point energy. A member may never have been made. Each ion has the lowest form that any start reached. Other isomers weren't searched for, and may lie lower. Thresholds of attachment aren't checked against measurements."], "members": [{"member": "e⁻ + Mg(SiMe3)Cl → MgCl⁻ + SiMe3", "ωB97M-V": 0.91, "PBE0-D3(BJ)": 0.81, "r²SCAN-D4": 0.79, "B2GP-PLYP-D3(BJ)": 0.9, "CCSD(T)": 0.9}, {"member": "e⁻ + Al(SiMe3)Cl → AlCl⁻ + SiMe3", "ωB97M-V": 0.94, "PBE0-D3(BJ)": 0.94, "r²SCAN-D4": 0.91, "B2GP-PLYP-D3(BJ)": 1.01, "CCSD(T)": 0.91}, {"member": "e⁻ + Se(SiMe3)Cl → SeCl⁻ + SiMe3", "ωB97M-V": 1.02, "PBE0-D3(BJ)": 0.96, "r²SCAN-D4": 0.89, "B2GP-PLYP-D3(BJ)": 1.0, "CCSD(T)": 0.95}, {"member": "e⁻ + Te(SiMe3)Cl → TeCl⁻ + SiMe3", "ωB97M-V": 0.6, "PBE0-D3(BJ)": 0.57, "r²SCAN-D4": 0.47, "B2GP-PLYP-D3(BJ)": 0.62, "CCSD(T)": 0.52}], "agreement": {"margin": 0.05, "all methods": {"on_each_member's_sign": {"agree": 4, "disagree": 0}, "on_each_pair's_order": {"agree": 3, "disagree": 0, "too_close_to_tell": 3}}, "PBE0-D3(BJ) against ωB97M-V": {"on_each_member's_sign": {"agree": 4, "disagree": 0}, "on_each_pair's_order": {"agree": 4, "disagree": 0, "too_close_to_tell": 2}, "mean_difference": -0.0475, "mean_absolute_difference_as_percent_of_the_mean_size": 5.5, "mean_absolute_difference_in_changes_between_members_as_percent_of_their_mean_size": 25.6}, "r²SCAN-D4 against ωB97M-V": {"on_each_member's_sign": {"agree": 4, "disagree": 0}, "on_each_pair's_order": {"agree": 4, "disagree": 0, "too_close_to_tell": 2}, "mean_difference": -0.102, "mean_absolute_difference_as_percent_of_the_mean_size": 11.8, "mean_absolute_difference_in_changes_between_members_as_percent_of_their_mean_size": 24.0}, "B2GP-PLYP-D3(BJ) against ωB97M-V": {"on_each_member's_sign": {"agree": 4, "disagree": 0}, "on_each_pair's_order": {"agree": 4, "disagree": 0, "too_close_to_tell": 2}, "mean_difference": 0.015, "mean_absolute_difference_as_percent_of_the_mean_size": 3.5, "mean_absolute_difference_in_changes_between_members_as_percent_of_their_mean_size": 23.3}, "CCSD(T) against ωB97M-V": {"on_each_member's_sign": {"agree": 4, "disagree": 0}, "on_each_pair's_order": {"agree": 3, "disagree": 0, "too_close_to_tell": 3}, "mean_difference": -0.0475, "mean_absolute_difference_as_percent_of_the_mean_size": 5.5, "mean_absolute_difference_in_changes_between_members_as_percent_of_their_mean_size": 19.4}}}]}